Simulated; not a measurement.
{"formula": "CuAlS2", "space_group": "P-4m2", "property": "point defect", "of": {"defect": "Mg on Cu's site"}, "method": {"name": "r²SCAN supercell at one k-point, searched from several starting structures in PBEsol, corrected for its size, and set against HSE06's band edges", "program": "VASP 6.6.1, with our DFT code for the band edges and the permittivity, and pydefect 0.10.1 for the correction"}, "notes": ["Charges from +1 to −1 were calculated, in a supercell of 48 atoms whose images lie 9.9 Å apart. There, at one mean-value k-point, away from Γ, VASP relaxed ten defect structures with PBEsol, and then, with r²SCAN, the best at each charge that the defect held. A relaxation stops, often at its first step in the second functional, once it is predicted to gain under 4 meV more in the first or 8 meV in the second, and that gain is counted. One that runs out of steps may have up to 50 meV left. The size correction (after Kumagai and Oba) uses a static permittivity of 7.7 to 8.2 by axis.", "The remaining notes are on the crystal's structure and ground state.", "r²SCAN puts Cu's and Ag's filled d levels too high, so such a compound's gap is typically 0.6 to 1.1 eV too narrow, and can close."], "caution": "Some of these results are doubtful; see the notes after them.", "structure": {"cell": {"a": 3.709, "c": 5.326}, "sites": [["Cu", "1a", 0, 0, 0], ["Al", "1c", 0.5, 0.5, 0.5], ["S", "2g", 0, 0.5, 0.2529]], "relaxed_in": "r²SCAN", "starting_structure": "a calculated one from the Open Quantum Materials Database"}, "values": {"host_band_gap_eV": 2.76, "stable_charges": [1, -1], "further_charges_may_be_stable": true, "transition_levels": [{"charges": "+1/-1", "above_valence_band_eV": 2.66, "below_conduction_band_eV": 0.09}], "formation_energy_with_fermi_level_at_valence_band_top_eV": {"+1": -0.46, "-1": 4.86}, "formation_energy_with_fermi_level_in_mid_gap_eV": 0.92, "growth_for_these_energies": {"favours_the_defect": "most", "chemical_potentials_from_elements_at_0_K_eV": {"Mg": -2.14, "Cu": 0.0}, "in_equilibrium_with": ["elemental Cu", "solid MgAl₂S₄ from the Materials Project"]}}, "ground_state": {"method": "r²SCAN", "program": "our DFT code", "energy_above_hull_meV_per_atom": 13, "magnetic_order": "none"}, "notes_on_the_results": {"notes": ["Aligned by the mean electrostatic potential, HSE06's valence-band top lies 0.79 eV below r²SCAN's, and its conduction-band bottom level with r²SCAN's, whose gap is 1.97 eV with the supercell's settings. Unless it is said below, a deep level stays put while those edges move, so its depth changes by that edge's shift.", "The level (+1/−1) takes more than one electron at once, but there the charge 0 lies 0.04 eV higher by a hydrogen-like estimate, so near that a negative U isn't shown.", "At a charge of +1, it has 4 S at 2.39 Å, where Cu had 4 S at 2.29 Å. At a charge of −1, it has 4 S at 2.38 to 2.58 Å, where Cu had 4 S at 2.29 Å, and lies 0.4 Å off the site.", "With the Fermi level less than 0.46 eV above the valence-band top its energy is below zero, so it would form until it had pushed the Fermi level back.", "The level (+1/−1) lies so near the conduction-band bottom that the charge −1 may not be stable. This Mg has its usual valence at a charge of +1, so at −1 the last electrons may be trapped on the host's atoms beside it, or lie in its own 3s shell. Only the nearest neighbours are listed, so longer bonds may be left out. HSE06 often makes so wide a gap too narrow, by a few tenths of an eV or, in the widest, by over 2 eV, so levels may lie further from one edge or both than is given, and one just inside the true gap may be missed. The edges' error also passes into the formation energies of charged states, and of those with a shallow or localised carrier.", "The remaining notes are on the crystal's structure and ground state.", "The crystal lies 13 meV per atom above another structure of this formula, a measured one (COD 9009930) in space group I-42d."], "on_the_method": {"known_error": "Twenty donors' levels were 0.15 eV from measured ones on average, but the seven deeper than 0.1 eV were 0.4 off and the worst 1.4; formation energies were 0.5 eV off for Schottky and Frenkel pairs, nearly all in halides, and a like calculation of neutral oxygen vacancies was 0.8 eV off."}}, "run_times": {"this_property": ["Our DFT code, r²SCAN single point (4 atoms, 108 k-points): 5 s on 4 vCPUs (AMD EPYC).", "Our DFT code, HSE06 single point with band energies (4 atoms, 108 k-points, bands at 1 k-point): 11 s on 16 vCPUs (AMD EPYC).", "Our DFT code, r²SCAN single point with band energies (4 atoms, 256 k-points, bands at 4 k-points): 6 s on 4 vCPUs (AMD EPYC).", "Our DFT code, r²SCAN DFPT Γ-point phonons, permittivity and Born charges with their ground state (4 atoms, 192 k-points, further k-points of its own for the field's response): 41 s on 4 vCPUs (AMD EPYC).", "pydefect, finite-size charge corrections, 12 runs: 2 to 3 s each on 4 vCPUs, summing to 26 s.", "Its runs, timed or not, include those on the perfect crystal, and any on an element, but not those behind its hull of competing phases."]}}